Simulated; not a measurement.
{"formula": "Zr3VF15", "space_group": "R-3c", "property": "magnetic ground state among collinear orders", "method": {"name": "r²SCAN+U (U = 1 eV on V)", "program": "dft", "known_error": "On oxides and halides with a U in our tests, it told rightly whether a magnet has a net moment or is an antiferromagnet in 158 of 184, missed measured ordered moments by 0.3 μB on average, and gave an order to 10 of 11 that really have none. Its competing phases and elements may have used any of our builds. Put on one zero, their energies agreed within 0.13 meV per atom in nine of ten, but about one magnetic run in fifty ended in another state."}, "notes": ["The moments are spins alone, and a site's is that within a sphere whose radius is about 0.4 of its atom's shortest bond.", "In our tests on five chlorides and bromides, the gap in r²SCAN with a U was up to 1.5 eV too narrow. We have tested no fluoride, whose gap may be several eV too narrow."], "caution": "Some of these results are doubtful; see the notes after them.", "structure": {"cell": {"a": 11.954, "c": 11.057}, "sites": [["Zr", "18e", 0.4318, 0, 0.25], ["V", "6a", 0, 0, 0.25], ["F", "18e", 0.7074, 0, 0.25], ["F", "36f", 0.0583, 0.4812, 0.6227], ["F", "36f", 0.0736, 0.1556, 0.1488]], "relaxed_in": "r²SCAN+U (U = 1 eV on V)", "starting_structure": "a guess, made by putting other elements into another crystal's structure, and relaxing or resizing it with learned potentials"}, "values": {"magnetic_order": "ferromagnetic", "kind_of_order_is_decided_in_this_method": false, "net_moment_μB_per_formula_unit": 2.0, "magnetisation_T": 0.1, "site_moments_μB": {"V": 1.56}, "list_of_orders": [{"order": "spins opposed in half of the V–V pairs at 5.53 Å and half at 7.14 Å", "energy_meV_per_magnetic_atom": -0.1}, {"order": "spins opposed in none of the V–V pairs at 5.53 Å and 2/3 at 7.14 Å", "energy_meV_per_magnetic_atom": -0.1}, {"order": "spins opposed in all of the V–V pairs at 5.53 Å and 1/3 at 7.14 Å", "energy_meV_per_magnetic_atom": -0.1}, {"order": "spins opposed in all of the V–V pairs at 5.53 Å and all at 7.14 Å", "energy_meV_per_magnetic_atom": 0.0}, {"order": "parallel spins", "energy_meV_per_magnetic_atom": 0}]}, "ground_state": {"method": "r²SCAN+U", "program": "dft", "energy_above_hull_meV_per_atom": 2}, "notes_on_the_results": {"notes": ["By their coarse meshes of k-points, the list's energies can be several meV off.", "The lowest orders that were compared lie within 1 meV per magnetic atom of each other, so in this method the crystal would order only below about 10 K, if at all, unless other pairs of spins couple more strongly.", "The magnetic order is undecided, since the lowest states are too close to rank with confidence. One of them has opposed spins and no net moment, and the values are for another.", "This is the lowest state found from six collinear starts. The list's distances and energies, per V, are from rougher runs with fewer k-points, on the structure relaxed from parallel spins. The differences below zero are too small for those runs to tell, and the lowest had no final run. In the rougher runs, an opposed order at −0.1 meV per V has a gap in r²SCAN+U that is 0.05 eV wider than parallel spins'. The list leaves out the state without moments, which lies at +2247.", "The electrons with a U may settle in several states, and this is the lowest that a search found in this cell."]}}